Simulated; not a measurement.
{"formula": "La9MgIn2", "space_group": "P4/mmm", "property": "electric field gradients and quadrupole couplings", "method": {"name": "r²SCAN", "program": "dft", "known_error": "In our tests on 74 crystals, none a known magnet or with a U, 83 quadrupole couplings lay typically 10% from the measured ones, but small ones can be far off, and in four salts with nearly degenerate d orbitals Fe's Mössbauer splittings were mostly 1.6 to 3 times too large."}, "notes": ["The gradients are for atoms at rest. Vzz is the tensor's principal value of largest size. A coupling is the size of eQVzz/h, for the isotope's tabulated quadrupole moment Q (Stone, IAEA, INDC(NDS)-0833, 2021). A site's number counts its element's sites in the structure's order.", "Spin–orbit coupling is left out, which can move the gradients at and beside In. In our tests it moved some heavy elements' by next to nothing, and Bi's in Bi₂Se₃ by over half.", "The gradients are those of the magnetic state, whose order, uneven filling of the orbitals or slight distortion can give a site a gradient or an asymmetry that the structure's symmetry forbids. Where it makes a site's atoms differ, the largest is given. An NQR line leaves out the hyperfine field of that order, which would split it."], "caution": "Some of these results are doubtful; see the notes after them.", "values": {"sites": {"La1": {"Vzz_1e21_V_per_m2": 10.3, "asymmetry": 0.0, "isotope": "139La", "quadrupole_coupling_size_MHz": 51.3, "highest_NQR_line_MHz": 11.0}, "La2": {"Vzz_1e21_V_per_m2": 15.2, "asymmetry": 0.2, "isotope": "139La", "quadrupole_coupling_size_MHz": 75.6, "highest_NQR_line_MHz": 16.1}, "La3": {"Vzz_1e21_V_per_m2": 13.7, "asymmetry": 0.0, "isotope": "139La", "quadrupole_coupling_size_MHz": 68.1, "highest_NQR_line_MHz": 14.6}, "La4": {"Vzz_1e21_V_per_m2": 13.0, "asymmetry": 0.13, "isotope": "139La", "quadrupole_coupling_size_MHz": 64.8, "highest_NQR_line_MHz": 13.9}, "Mg": {"Vzz_1e21_V_per_m2": 0.09, "asymmetry": 0.0, "isotope": "25Mg", "quadrupole_coupling_size_MHz": 0.431, "highest_NQR_line_MHz": 0.129}, "In": {"Vzz_1e21_V_per_m2": -0.04}}}, "structure": {"cell": {"a": 5.115, "c": 15.195}, "sites": [["La", "1a", 0, 0, 0], ["La", "2e", 0, 0.5, 0.5], ["La", "2g", 0, 0, 0.3291], ["La", "4i", 0, 0.5, 0.1697], ["Mg", "1c", 0.5, 0.5, 0], ["In", "2h", 0.5, 0.5, 0.3351]], "relaxed_in": "r²SCAN", "starting_structure": "a calculated one from the Alexandria database"}, "ground_state": {"method": "r²SCAN", "program": "dft", "energy_above_hull_meV_per_atom": 19, "magnetic_order": "ferrimagnetic", "kind_of_order_is_decided_in_this_method": false}, "notes_on_the_results": {"notes": ["At In, a coarser mesh of k-points changes the gradient by 108%.", "By Löwdin's projections, In's p orbital along the axis of Vzz holds 0.78 electrons, and the two across it 0.78 each on average. These counts move charge from anions to cations, so they compare only between sites with like neighbours, and to about 0.03 electron. In our tests an imbalance of under 0.2 electron followed the gradient poorly.", "At La1, La2, La3, La4 and Mg, a coarser mesh of k-points may change the gradient by up to a quarter, or by 0.04 × 10²¹ V/m² where it is small.", "At In the asymmetry comes out as 0.00, with Vzz along c, and 115In's coupling and highest NQR line as 0.673 and 0.112 MHz. Only Vzz is given as a value, and it shows only that the gradient is near zero, since in a metal so small a one may be mostly the k-mesh's noise.", "The remaining notes are on the crystal's structure and ground state.", "The magnetic order is undecided, since the lowest states are too close to rank with confidence. DFT often gives a metal weak moments that the real one lacks, so this one's may not be real."]}, "run_times": {"this_property": ["r²SCAN single point with electric field gradients, 2 runs (12 atoms, spin-polarised): 49 s (256 k-points) and 73 s (486 k-points) on 16 vCPUs (AMD EPYC).", "r²SCAN single point (12 atoms, 256 k-points, spin-polarised): 55 s on 16 vCPUs (AMD EPYC).", "Together these used 47 vCPU-minutes."]}}